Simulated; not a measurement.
{"formula": "SrTiO3", "space_group": "P2_1/m", "property": "Seebeck coefficient against doping and temperature", "of": {"carriers": "holes"}, "method": {"name": "Boltzmann equation at a constant relaxation time, on r²SCAN's bands with spin–orbit coupling", "program": "The DFT code and BoltzTraP2 26.3.1", "known_error": "In our only tests with gaps over 1 eV in r²SCAN, on three oxides and TiCoSb, whose gaps reach 2.2 eV, it fell short of all 14 measured coefficients, typically by a third."}, "notes": ["BoltzTraP2 interpolated the bands from 181 k-points that symmetry leaves distinct, and misses further points near the edges by about 2 meV.", "Each mass is that of one parabolic band with as many holes and the same conductivity or Seebeck coefficient.", "The values without an axis are for grains of all orientations side by side. In so low a symmetry the axes are the conductivity's principal ones, which are found anew at each doping and temperature.", "While one sign of carrier conducts, the coefficient depends on how the relaxation time changes with energy, and not on its length. The second set of values has scattering in proportion to the density of states, which in doped crystals missed measurements by more, nearly always falling short, and sometimes had the wrong sign.", "Doping only moves the Fermi level in the static crystal's bands, which is crude at 10²¹ per cm³. Phonon drag and polarons are left out, and whether the crystal can be so doped or so heated isn't calculated.", "The remaining notes are on the crystal's structure and ground state.", "In a wide-gap oxide of Ti, V, Nb, Ta, Mo or W, the gap in r²SCAN is typically 0 to 15% below the measured edge of absorption, by our tests."], "caution": "Some of these results are doubtful; see the notes after them.", "values": {"net_doping_per_cm3": [1e+18, 1e+19, 1e+20, 1e+21], "seebeck_coefficient_microvolt_per_K": {"300 K": [705, 507, 311, 131], "600 K": [784, 585, 387, 194], "900 K": [822, 624, 426, 229]}, "seebeck_coefficient_with_scattering_by_density_of_states_microvolt_per_K": {"300 K": [648, 449, 255, 82], "600 K": [732, 534, 336, 146], "900 K": [779, 580, 382, 187]}, "seebeck_coefficient_by_axis_microvolt_per_K": {"best conducting": {"300 K": [701, 503, 306, 127], "600 K": [778, 580, 382, 188], "900 K": [816, 617, 419, 222]}, "second": {"300 K": [707, 508, 312, 132], "600 K": [782, 583, 385, 191], "900 K": [820, 621, 423, 226]}, "third": {"300 K": [725, 527, 331, 157], "600 K": [824, 625, 428, 235], "900 K": [865, 666, 468, 271]}}, "conductivity_over_relaxation_time_1e18_per_ohm_m_s": {"300 K": [0.011, 0.11, 1.1, 9.7], "600 K": [0.0081, 0.081, 0.8, 7.3], "900 K": [0.006, 0.059, 0.59, 5.5]}, "conductivity_over_relaxation_time_by_axis_1e18_per_ohm_m_s": {"best conducting": {"300 K": [0.016, 0.16, 1.6, 14], "600 K": [0.011, 0.11, 1.1, 10], "900 K": [0.0081, 0.081, 0.81, 7.4]}, "second": {"300 K": [0.015, 0.15, 1.5, 13], "600 K": [0.011, 0.11, 1.1, 9.9], "900 K": [0.0079, 0.079, 0.79, 7.3]}, "third": {"300 K": [0.0021, 0.021, 0.21, 2.0], "600 K": [0.002, 0.02, 0.2, 2.0], "900 K": [0.0018, 0.018, 0.18, 1.7]}}, "fermi_level_below_the_valence_band_top_eV": {"300 K": [-0.15, -0.09, -0.03, 0.05], "600 K": [-0.36, -0.24, -0.12, 0.01], "900 K": [-0.6, -0.42, -0.24, -0.05]}, "conductivity_mass_in_electron_masses": {"300 K": [2.6, 2.6, 2.6, 2.9], "600 K": [3.5, 3.5, 3.5, 3.8], "900 K": [4.7, 4.7, 4.8, 5.1]}, "seebeck_mass_in_electron_masses": {"300 K": [5.1, 5.2, 5.2, 5.1], "600 K": [4.7, 4.7, 4.7, 4.5], "900 K": [4.3, 4.3, 4.2, 4.1]}, "highest_power_factor_over_relaxation_time_1e10_W_per_m_K2_s": {"300 K": 17, "600 K": 28, "900 K": 29}, "doping_at_that_power_factor_per_cm3": {"300 K": 7e+20, "600 K": 1e+21, "900 K": 1e+21}, "seebeck_coefficient_at_that_power_factor_microvolt_per_K": {"300 K": 158, "600 K": 194, "900 K": 229}, "gap_of_these_bands_eV": 4.49}, "structure": {"cell": {"a": 5.807, "b": 3.863, "c": 7.85, "beta": 111.88}, "sites": [["Sr", "2e", 0.0531, 0.25, 0.3073], ["Ti", "2e", 0.4811, 0.25, 0.8385], ["O", "2e", 0.1928, 0.25, 0.6422], ["O", "2e", 0.5648, 0.25, 0.1097], ["O", "2e", 0.7456, 0.25, 0.7814]], "relaxed_in": "r²SCAN", "starting_structure": "a calculated one from the Open Quantum Materials Database"}, "ground_state": {"method": "r²SCAN", "program": "dft", "energy_above_hull_meV_per_atom": 82, "magnetic_order": "none"}, "notes_on_the_results": {"notes": ["The bands have a gap of 4.49 eV, against a gap of 4.49 eV without spin–orbit coupling.", "Within 0.3 eV of their top, the valence bands have maxima at a point near k = (0.5, 0.33, 0) (2 valleys) and at a point near k = (0.5, 0.2, 0) (2 valleys, 0.26 eV lower). Here k is in the reciprocal axes of the conventional cell. Valleys with a barrier of under 15 meV between them count as one.", "The highest power factor is sought among the dopings of 10¹⁷ to 10²¹ per cm³ that give the coefficient the carriers' own sign, and leave the Fermi level within 0.5 eV of the gap. At 600 and 900 K it is still rising at one of those limits.", "The remaining notes are on the crystal's structure and ground state.", "The crystal lies 82 meV per atom above another structure of this formula, one from the Materials Project in space group I4/mcm."]}, "run_times": {"this_property": ["r²SCAN+SOC single point with band energies, 2 runs (10 atoms, 60 k-points): 12 s (bands at 72 k-points) and 20 s (bands at 149 k-points) on 16 vCPUs (AMD EPYC).", "BoltzTraP2, band interpolation and Boltzmann transport (10 atoms, 14 bands, 181 irreducible k-points): 7 s on 4 vCPUs (Intel Xeon).", "BoltzTraP2, band interpolation and search for valleys (10 atoms, 14 bands, 181 irreducible k-points): 2 s on 4 vCPUs (Intel Xeon).", "Together these used 9.1 vCPU-minutes."]}}